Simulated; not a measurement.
{"formula": "Sc2PtAu", "space_group": "P4/mmm", "property": "electric field gradients and quadrupole couplings", "method": {"name": "r²SCAN", "program": "dft", "known_error": "These runs use's own PAW data, which differ from the ground state's."}, "notes": ["The gradients are for atoms at rest. Vzz is the tensor's principal value of largest size. A coupling is the size of eQVzz/h, for the isotope's tabulated quadrupole moment Q (Stone, IAEA, INDC(NDS)-0833, 2021).", "Spin–orbit coupling is left out, which can move the gradients at and beside Pt and Au. In our tests it moved some heavy elements' by next to nothing, and Bi's in Bi₂Se₃ by over half."], "caution": "Some of these results are doubtful; see the notes after them.", "values": {"sites": {"Sc": {"Vzz_1e21_V_per_m2": 0.05, "asymmetry": 0.0, "isotope": "45Sc", "quadrupole_coupling_size_MHz": 0.252, "highest_NQR_line_MHz": 0.054}, "Pt": {"Vzz_1e21_V_per_m2": null}, "Au": {"Vzz_1e21_V_per_m2": 0.36, "asymmetry": 0.0, "Vzz_axis": "along c", "isotope": "197Au", "quadrupole_coupling_size_MHz": 4.74, "highest_NQR_line_MHz": 2.37}}}, "structure": {"cell": {"a": 3.322, "c": 6.719}, "sites": [["Sc", "2g", 0, 0, 0.2399], ["Pt", "1c", 0.5, 0.5, 0], ["Au", "1d", 0.5, 0.5, 0.5]], "relaxed_in": "r²SCAN", "starting_structure": "a calculated one from the Alexandria database"}, "ground_state": {"method": "r²SCAN", "program": "dft", "energy_above_hull_meV_per_atom": 10, "magnetic_order": "none"}, "notes_on_the_results": {"notes": ["In 10²¹ V/m², Vzz comes out as −0.45 (asymmetry 0.00) at Pt. That isn't given as a value, since it changes much with the k-points.", "At Au, a coarser mesh of k-points changes the gradient by 6%.", "By Löwdin's projections in the DFT code, Au's d orbitals hold 9.61 electrons, and dxy + dx²−y² − (dxz + dyz)/2 − dz² is 0.00, with z along the axis of Vzz. These counts move charge from anions to cations, so they compare only between sites with like neighbours, and to about 0.03 electron. A positive imbalance makes Vzz more positive, but uneven p orbitals, which aren't counted, often outweigh it.", "The gradient at Au is less sure than the known error says. Those of linear gold(I) were 11 to 38% too small, and those of square-planar gold(III) up to 1.9 mm/s off, most of all where the measured one is near zero.", "At Sc, a coarser mesh of k-points may change the gradient by up to a quarter, or by 0.04 × 10²¹ V/m² where it is small."]}, "run_times": {"this_property": ["r²SCAN single point with electric field gradients (4 atoms, 13,750 k-points): 59 s on 4 vCPUs (Intel Xeon).", "r²SCAN single point with electric field gradients on a coarser k-mesh as a check (4 atoms, 5,184 k-points): 39 s on 4 vCPUs (Intel Xeon).", "r²SCAN single point (4 atoms, 2,744 k-points): 21 s on 4 vCPUs (AMD EPYC).", "Together these used 7.9 vCPU-minutes."]}}